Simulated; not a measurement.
{"formula": "Ca2NiPt4Sn3", "space_group": "P-4m2", "property": "relaxed structure and formation energy", "method": {"name": "r²SCAN", "program": "our DFT code", "known_error": "On alloys and other crystals with few anions or none in our tests, it missed measured formation enthalpies by 0.05 eV per atom and volumes by 1.5% on average. Its competing phases and elements may have used any of our builds. Put on one zero, their energies agreed within 0.13 meV per atom in nine of ten, but about one magnetic run in fifty ended in another state."}, "notes": ["A learned potential took the relaxation's first steps, and DFT finished it. No distortion of lower symmetry was looked for, except any that an order of spins or orbitals brings, so the crystal may be unstable against one.", "The values with spin–orbit coupling rest on a further run, with no atom moved. All the others leave it out. In our tests on six compounds, our DFT code and VASP differed by 0.01 eV per atom on average in the coupling's effect on the formation energy.", "The hull is built from a list of measured and predicted phases of these elements, in the same method. Most of those were relaxed by a learned potential and then loosely by DFT, which in a few left the potential's cell as it was.", "In our tests the cohesive energies of 22 transition metals missed by 0.4 eV per atom on average, and a compound carries its elements' errors in proportion.", "The states at the Fermi level are averaged over about 0.1 eV.", "A label such as Pt1 counts that element's sites, in the structure's order.", "The formation energy is relative to fcc Ca, ferromagnetic fcc Ni, fcc Pt and grey Sn.", "Our list of phases has no other structure of this formula, so none was compared.", "r²SCAN puts grey tin, the reference for Sn, about 0.1 eV per atom too far below white tin, the metal (against the real difference in Mehl et al., arXiv:2010.07168). So a metal's formation energy can be about 0.1 eV too high for each Sn atom, as our fit to measured intermetallics also finds, with a wide scatter. That changes its energy above the hull only where elemental Sn is a competing phase.", "This is the lowest state found from six collinear starts."], "values": {"formation_energy_eV_per_atom": -0.689, "energy_above_hull_meV_per_atom": 97, "cohesive_energy_eV_per_atom": 4.82, "band_gap_eV": 0.0, "states_at_fermi_level_per_eV_per_atom": 0.45, "unenhanced_sommerfeld_coefficient_mJ_per_K2_per_mol_of_atoms": 1.05, "density_g_per_cm3": 10.38, "volume_Å3_per_atom": 20.41, "magnetic_order": "none", "formation_energy_with_spin_orbit_eV_per_atom": -0.664, "band_gap_with_spin_orbit_eV": 0.0, "states_at_fermi_level_with_spin_orbit_per_eV_per_atom": 0.45, "dimensions_of_bonding": 3, "is_polar": false, "nearest_neighbours_Å": {"Pt–Sn": 2.6, "Ni–Pt": 2.65, "Ca–Pt": 3.12}, "neighbours": {"Ca": "4 Pt at 3.12 Å, 6 Sn (4 at 3.32 and 2 at 3.40 Å) and 2 Ni at 3.40 Å", "Ni": "4 Pt at 2.65 Å, 4 Sn at 2.94 Å and 4 Ca at 3.40 Å [distorted cuboctahedron]", "Pt1 and Pt2": "4 Sn at 2.67 Å and 4 Pt at 2.94 Å", "Pt3": "3 Sn (1 at 2.60 and 2 at 2.65 Å), 2 Ni at 2.65 Å and 4 Ca at 3.12 Å", "Sn1": "4 Pt at 2.65 Å, 4 Ni at 2.94 Å and 4 Ca at 3.40 Å [distorted cuboctahedron]", "Sn2": "5 Pt (1 at 2.60 and 4 at 2.67 Å) and 4 Ca at 3.32 Å"}, "lowest_mixture_of_other_formulas": [{"formula": "CaPtSn", "space_group": "Pnma", "share_of_atoms": 0.45, "formation_energy_eV_per_atom": -1.0, "structure_is_from": "the Materials Project"}, {"formula": "PtSn", "space_group": "P6_3/mmc", "share_of_atoms": 0.3, "formation_energy_eV_per_atom": -0.607, "structure_is_from": "the Materials Project"}, {"formula": "CaPt2", "space_group": "Fd-3m", "share_of_atoms": 0.15, "formation_energy_eV_per_atom": -1.024, "structure_is_from": "the Materials Project"}, {"formula": "Ni", "share_of_atoms": 0.1}], "energy_above_that_mixture_meV_per_atom": 97}, "structure": {"cell": {"a": 4.151, "c": 11.844}, "sites": [["Ca", "2g", 0, 0.5, 0.2277], ["Ni", "1a", 0, 0, 0], ["Pt", "1c", 0.5, 0.5, 0.5], ["Pt", "1d", 0, 0, 0.5], ["Pt", "2g", 0, 0.5, 0.861], ["Sn", "1b", 0.5, 0.5, 0], ["Sn", "2g", 0, 0.5, 0.6412]], "relaxed_in": "r²SCAN", "before_relaxation": {"source": "a calculated one from the Alexandria database", "space_group": "P-4m2", "cell": {"a": 4.124, "c": 12.291}, "sites": [["Ca", "2g", 0, 0.5, 0.223], ["Ni", "1a", 0, 0, 0], ["Pt", "1c", 0.5, 0.5, 0.5], ["Pt", "1d", 0, 0, 0.5], ["Pt", "2g", 0, 0.5, 0.8559], ["Sn", "1b", 0.5, 0.5, 0], ["Sn", "2g", 0, 0.5, 0.641]]}}, "run_times": {"relaxation_and_ground_state": ["The learned potential PET-OMat, first guess at the structure, which DFT may not use (10 atoms): 9 s on 4 vCPUs (AMD EPYC).", "Our DFT code, r²SCAN single point, 8 runs: from 18 s (10 atoms, 144 k-points, light settings) to 4.0 min (20 atoms, 72 k-points, spin-polarised, light settings) on 4 vCPUs (Intel Xeon), summing to 11 min.", "Our DFT code, r²SCAN single point, 3 runs (spin-polarised): from 13 s (10 atoms, 432 k-points) to 55 s (20 atoms, 72 k-points, light settings) on 16 vCPUs (AMD EPYC), summing to 82 s.", "Our DFT code, r²SCAN relaxation, 2 runs (10 atoms, 243 k-points, spin-polarised, 5 steps): 22 to 27 s each on 16 vCPUs.", "Our DFT code, r²SCAN single point with band energies (10 atoms, 256 k-points, bands at 121 k-points): 19 s on 16 vCPUs (AMD EPYC).", "Our DFT code, r²SCAN single point with density of states (10 atoms, 147 k-points, 1,176-point k-mesh for the density of states): 14 s on 16 vCPUs (AMD EPYC).", "Our DFT code, r²SCAN+SOC single point with density of states (10 atoms, 147 k-points, 1,176-point k-mesh for the density of states): 2.3 min on 16 vCPUs (Intel Xeon).", "Together these used 2.1 vCPU-hours."]}}